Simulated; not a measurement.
{"formula": "TiZn", "space_group": "Pmma", "property": "a calculation that gave no result", "of": {"calculation": "magnetocrystalline anisotropy", "settings": {"functional": "r2SCAN", "self-consistent": false}}, "method": {"name": "magnetocrystalline anisotropy, for the crystal as relaxed in r²SCAN", "program": "dft"}, "notes": ["The remaining notes are on the crystal's structure and ground state.", "r²SCAN can give a metal moments that are too large, or that the real one lacks, and can choose the wrong order."], "structure": {"cell": {"a": 4.458, "b": 2.929, "c": 4.742}, "sites": [["Ti", "2e", 0.25, 0, 0.1786], ["Zn", "2f", 0.25, 0.5, 0.6717]], "relaxed_in": "r²SCAN", "starting_structure": "a calculated one from the Open Quantum Materials Database"}, "ground_state": {"method": "r²SCAN", "program": "dft", "energy_above_hull_meV_per_atom": 25, "magnetic_order": "antiferromagnetic"}, "notes_on_the_results": {"notes": ["The anisotropy is not settled, since the spins' response to spin–orbit coupling could not be solved.", "The remaining notes are on the crystal's structure and ground state.", "The crystal lies 25 meV per atom above another structure of this formula, one built by analogy with a form of TiHg, in space group P4/mmm."]}, "run_times": {"this_calculation": ["r²SCAN single point with force-theorem magnetic anisotropy, stopped by an error (8 atoms, 364 k-points, spin-polarised): 25 s on 16 vCPUs (Intel Xeon)."]}}